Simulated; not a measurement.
{"formula": "ZnHfN2", "space_group": "P3m1", "property": "lattice thermal conductivity", "of": {"temperature_K": 600}, "method": {"name": "the phonons' Boltzmann equation with three-phonon, four-phonon and isotope scattering, and wave-like tunnelling between branches, on forces from r²SCAN", "program": "The DFT code, phono3py 4.13 and FourPhonon 1.3, with our own scripts for the force constants", "known_error": "In our test of r²SCAN near 300 K on 7 crystals with such strongly damped phonons, it was typically a factor of 1.4 from the measured value, and mostly too low."}, "notes": ["The crystal is taken as perfectly ordered, and any mixing of its elements on one kind of site, as in a solid solution, would usually lower the conductivity, and greatly if their masses differ widely.", "The conductivity is a mean over directions, for the perfect lattice as it is at 0 K, whether or not that survives to this temperature.", "The force constants were fitted to the forces in 150 randomly displaced supercells, with Born charges found by perturbation theory with r²SCAN.", "The strongest bonds set the cubic forces' share, which says little of a loosely held atom.", "The carriers' medians are weighted by the heat that each mode carries, and that of the free path needn't be the product of the other two. These medians follow whichever modes still carry the heat, so more scattering can raise them.", "Branches are counted from the lowest at each wavevector.", "The phonons' mesh has 3,971 wavevectors, and a listed mode's share of the heat is that of all its equivalent wavevectors together. The modes nearest Γ also stand for the longer waves that the mesh misses, so their shares, and those of the lowest frequencies, depend on the mesh. The four-phonon rates are sampled at random, so the lifetime and share of a mode that is scattered mostly that way can be far off.", "Tunnelling between branches is in the conductivity, and is left out of the shares of the heat and of the medians.", "The grains' walls are taken to scatter every phonon. The values by axis within one grain have the bulk crystal's tunnelling.", "Wavevectors q are in the reciprocal axes of the conventional cell.", "The values leave out spin–orbit coupling.", "The remaining notes are on the crystal's structure and ground state.", "The gap in r²SCAN is typically 20 to 30% too narrow, by our tests."], "caution": "Some of these results are doubtful; see the notes after them.", "values": {"conductivity_W_per_m_K": 4.0, "conductivity_by_axis_W_per_m_K": {"a": 4.5, "b": 4.5, "c": 3.2}, "isotopically_pure_conductivity_W_per_m_K": 4.1, "conductivity_in_100_nm_grains_W_per_m_K": 3.2, "conductivity_by_axis_within_one_100_nm_grain_W_per_m_K": {"a": 3.8, "b": 3.8, "c": 2.0}, "frequency_below_which_heat_is_carried_in_100_nm_grains_cm-1": {"50%": 90, "90%": 208}, "percent_of_heat_by_the_lowest_three_branches_in_100_nm_grains": 60, "lattice_thermal_diffusivity_mm2_per_s": 1.3, "isochoric_heat_capacity_MJ_per_m3_K": 3.2, "heat_carriers": {"median_free_path_nm": 13, "median_speed_km_per_s": 3.0, "median_lifetime_ps": 3.7, "percent_of_heat_capacity_that_carries_half_the_heat": 1.2}, "frequency_below_which_heat_is_carried_cm-1": {"50%": 72, "90%": 183}, "percent_of_heat_by_frequency_cm-1": {"0 to 50": 35, "50 to 100": 27, "100 to 150": 20, "150 to 200": 10, "200 to 250": 1, "250 to 300": 1, "300 to 350": 0, "350 to 400": 1, "over 400": 4}, "percent_of_heat_by_branch": {"1": 21, "2": 28, "3": 19, "4": 8, "5": 17, "6": 1, "7 to 12": 6}, "modes_that_carry_the_most_heat": [{"branch": 3, "at": "q = (0, 0, 1/11)", "equivalent_wavevectors": 2, "frequency_cm-1": 36, "speed_km_per_s": 6.2, "lifetime_ps": 41, "percent_of_heat": 3.5}, {"branch": 1, "at": "q = (1/19, 0, 0)", "equivalent_wavevectors": 6, "frequency_cm-1": 17, "speed_km_per_s": 2.8, "lifetime_ps": 62, "percent_of_heat": 3.3}, {"branch": 3, "at": "q = (0, 1/19, 1/11)", "equivalent_wavevectors": 6, "frequency_cm-1": 46, "speed_km_per_s": 5.2, "lifetime_ps": 16, "percent_of_heat": 2.5}, {"branch": 2, "at": "q = (0, 0, 1/11)", "equivalent_wavevectors": 2, "frequency_cm-1": 13, "speed_km_per_s": 2.2, "lifetime_ps": 180, "percent_of_heat": 2.0}, {"branch": 1, "at": "q = (0, 0, 1/11)", "equivalent_wavevectors": 2, "frequency_cm-1": 13, "speed_km_per_s": 2.2, "lifetime_ps": 180, "percent_of_heat": 2.0}, {"branch": 3, "at": "q = (1/19, 0, 0)", "equivalent_wavevectors": 6, "frequency_cm-1": 39, "speed_km_per_s": 6.2, "lifetime_ps": 7.7, "percent_of_heat": 2.0}, {"branch": 2, "at": "q = (1/19, 0, 1/11)", "equivalent_wavevectors": 6, "frequency_cm-1": 32, "speed_km_per_s": 3.8, "lifetime_ps": 20, "percent_of_heat": 1.6}, {"branch": 3, "at": "q = (1/19, 0, 1/11)", "equivalent_wavevectors": 6, "frequency_cm-1": 47, "speed_km_per_s": 5.5, "lifetime_ps": 9.3, "percent_of_heat": 1.6}], "heat_capacity_weighted_anharmonic_linewidth_percent_of_frequency": 7.5, "cubic_forces_at_classical_thermal_displacements_percent_of_harmonic": 22, "four_phonon_percent_of_heat_carrying_phonons_scattering": 16, "tunnelling_percent_of_conductivity": 9}, "structure": {"cell": {"a": 3.246, "c": 5.281}, "sites": [["Zn", "1a", 0, 0, 0], ["Hf", "1b", "1/3", "2/3", 0.4493], ["N", "1a", 0, 0, 0.6345], ["N", "1c", "2/3", "1/3", 0.1946]], "relaxed_in": "r²SCAN", "starting_structure": "a calculated one from the Materials Project"}, "ground_state": {"method": "r²SCAN", "program": "dft", "energy_above_hull_meV_per_atom": 0, "magnetic_order": "none"}, "notes_on_the_results": {"notes": ["The conductivity would be 19% higher without four-phonon scattering, and 2% lower in the relaxation-time approximation.", "Our own correction for the longest sound waves, which phono3py's mesh samples poorly, gives 9% of the conductivity.", "Tunnelling isn't calculated again for the mean values without four-phonon scattering, with one isotope of each element and in grains, but is held at 0.38 W/(m K).", "By the fitted force constants, the lowest optical mode at Γ is 89 cm⁻¹, moving the atoms mostly perpendicular to c, with 70% of its kinetic energy on Zn and 28% on Hf; and the lowest mode of the waves that double the cell, at A, is 46 cm⁻¹, moving the atoms mostly perpendicular to c, with 81% of its kinetic energy on Hf and 13% on Zn.", "At 600 K its phonons are strongly damped. Heat then also shifts their frequencies, which is left out, and can change the value by a third or more.", "A separate calculation of its harmonic spectrum, by frozen waves, found no imaginary mode at its own wavevectors.", "The remaining notes are on the crystal's structure and ground state.", "Learned potentials relaxed some other structures of this formula and put them higher, and DFT didn't calculate them, so one may still be lower."]}, "run_times": {"this_property": ["Drawing of randomly displaced supercells: 1 s on 4 vCPUs (AMD EPYC).", "r²SCAN single point, 154 runs: from 5 s (16 atoms, 2×2×2 k-mesh) to 27 s (32 atoms, 18 k-points) on 4 vCPUs (AMD EPYC), summing to 29 min.", "r²SCAN DFPT permittivity and Born charges with their ground state (4 atoms, 375 k-points, further k-points of its own for the field's response): 14 s on 4 vCPUs (AMD EPYC).", "phono3py and FourPhonon, phonon Boltzmann transport with three-phonon scattering and randomly sampled four-phonon processes, after a fit of force constants to given forces (4 atoms, 3,971 three-phonon q-points): 4.7 min on 16 vCPUs (AMD EPYC).", "Together these used 3.2 vCPU-hours."]}}